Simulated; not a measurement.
{"what": "The passage of one Mn atom through monolayer 1T-SnS₂ with two S vacancies, one in each face and as close as they can be.", "series": ["Metals through monolayer 1T-SnS₂ with two S vacancies, one in each face and as close as they can be (the metal changes)", "Mn through openings in monolayer 1T-SnS₂ (the opening changes)", "Mn through sheets with two chalcogen vacancies, one in each face and as close as they can be (the sheet changes)"], "method": "Plane-wave PAW DFT in our DFT code, with a smooth cutoff about 480 eV, Gaussian smearing of 0.01 eV, a dipole correction and a search for lower electronic states at each minimum and top. Structures, and every value that names no other method, are from r²SCAN+rVV10 on Γ alone, at its own lattice constant. The values of HSE06+rVV10, rev-vdW-DF2, RPBE are single points at those structures, and not their own minima or saddles. HSE06's rVV10 has our DFT code's own fitted damping. RPBE has no dispersion. Each value under energies includes the change that r²SCAN+rVV10 gave on a Γ-centred 3×3 k-mesh. The periodic cell is neutral, with one guest, and the sheet free-standing, with no substrate, metal film or field. Energies are static, with no zero-point or thermal terms, and with collinear spin and no spin–orbit coupling.", "search": "The learned potential PET-MAD-S 1.6 proposed the structures: it dropped the atom on up to ten spots of each face (or of one, where they're alike) and put it at 16 random places in the sheet, all within 3.4 Å of the defect's middle, and relaxed 14 ways through, of which 3 had their minima relaxed in DFT. The minima and tops given here were then relaxed in r²SCAN+rVV10, with every atom free and the cell fixed, the tops by a climbing elastic band. The atom was also dropped into the widest channel in r²SCAN+rVV10 itself. The path is the lowest over all those hops, which may be joined through copies by symmetry. Hops that looked far lower than the highest weren't climbed. No path was tried on which the atom stays behind in place of one of the sheet's, so a lower route may exist.", "lab_check": "The barriers are unchecked, as we found no measured one for a metal's passage through a known opening. Against related measurements, mostly on supported sheets or bulk crystals, r²SCAN+rVV10 missed two of our marks. Taking a top under the free atom's energy plus 0.3 eV as passable, it gave 4 of 5 reported outcomes (3 of them inferred with DFT's help), but not the only one that was blocked, Au at bilayer silica. For K on graphene it gave a binding 46% (0.46 eV) stronger, and a height just over 7% lower, than those on graphite, against marks of 25% and 7%. It met our marks on 6 bond lengths in graphene's holes (1.2% off on average; 4 are EXAFS fits of N-doped carbon powders) and on adatoms' sites and magnetism (5 of 6 right, but not Co's site).", "known_errors": "The search can miss a lower path or minimum. A second one, with other random starts and twice the effort, moved 5 of 58 random cases' barriers by over 0.1 eV: one down by 0.4 eV (53%), and four up by 8 to 14%. Another learned potential led DFT to a barrier over 0.1 eV lower in 2 of 27 (by 4 to 5%), and to such a deeper minimum in 1 of 28 (by 7% of its binding). Cells about twice as large moved 10 barriers by 0.05 eV on average (1.5% of their mean, but 45% of the smallest), and their binding energies by up to 7%, though the cases that depend most on the k-mesh weren't among them. In 4 cases VASP, on the same structures, differed by up to 0.02 eV in the barrier (at most 8%) and up to 0.13 eV in the binding energy (29% of that one).", "definitions": "A minimum counts if the guest has pulled none of the sheet's atoms from its place and lies within 4.2 Å of the defect's axis, or else only where no other was found. A landing is the lowest such one that an atom dropped from that side relaxed into, which can lie within the sheet, or at which the proposed paths stopped at over 2.0 Å from the middle on that side, if the way from there has the same top. A barrier is the path's top over that landing, so it leaves out the energy to get away again afterwards. The binding energy is the free atom's and the empty sheet's, less that of the deepest minimum that counts, which needn't lie on the path. A height is over the sheet's middle plane, as that lies about the atom. The solid metal is Mn started in its antiferromagnetic γ form, which in r²SCAN+rVV10 slides to bcc. An atom is out of its place if it has lost over half of its bonds or, except at a landing, if the guest has taken its site. Such exchanges weren't searched for, and can lie much deeper.", "empty_sheet": {"cell": "Sn16S30", "unstrained_lattice_constant_A": 3.655, "faces_are_alike": true, "widest_straight_channel_radius_to_the_nuclei_A": 2.09, "cell_moment_muB": {"r²SCAN+rVV10": 0.0, "HSE06+rVV10": 0.0, "rev-vdW-DF2": 0.0, "RPBE": 0.0}, "highest_filled_and_lowest_empty_level_from_the_upper_vacuum_eV": {"r²SCAN+rVV10": [-6.17, -5.03], "HSE06+rVV10": [-6.42, -4.85]}, "about": "This is the lowest form that was found from starts near the plain cut. One whose atoms have hopped to other sites could be lower.", "largest_move_as_the_opening_relaxed_A": 0.64}, "free_atom_moment_muB": {"r²SCAN+rVV10": 5.0, "HSE06+rVV10": 5.0, "rev-vdW-DF2": 5.0, "RPBE": 5.0}, "energies": {"barrier_from_above_eV": {"r²SCAN+rVV10": 1.74, "HSE06+rVV10": 1.64, "rev-vdW-DF2": 1.61, "RPBE": 1.35}, "binding_energy_eV": {"r²SCAN+rVV10": 3.86, "HSE06+rVV10": 3.51, "rev-vdW-DF2": 3.82, "RPBE": 3.29}, "top_over_the_free_atom_eV": {"r²SCAN+rVV10": -1.83, "HSE06+rVV10": -1.19, "rev-vdW-DF2": -2.05, "RPBE": -1.65}, "top_over_the_deepest_minimum_eV": {"r²SCAN+rVV10": 2.02, "HSE06+rVV10": 2.31, "rev-vdW-DF2": 1.78, "RPBE": 1.65}, "deepest_minimum_over_the_solid_metal_eV": {"r²SCAN+rVV10": -0.4}, "top_over_the_solid_metal_eV": {"r²SCAN+rVV10": 1.62}, "deepest_minimum_over_an_adatom_on_the_perfect_sheet_eV": {"r²SCAN+rVV10": -0.58, "HSE06+rVV10": -0.68, "rev-vdW-DF2": -0.4, "RPBE": -0.46}, "top_over_an_adatom_on_the_perfect_sheet_eV": {"r²SCAN+rVV10": 1.44, "HSE06+rVV10": 1.64, "rev-vdW-DF2": 1.38, "RPBE": 1.18}}, "agreement": {"barrier_from_above": "The 4 functionals span 0.39 eV (22% of r²SCAN+rVV10's value), and agree on the sign.", "binding_energy": "The 4 functionals span 0.57 eV (15% of r²SCAN+rVV10's value), and agree on the sign.", "top_over_the_free_atom": "The 4 functionals span 0.86 eV (47% of r²SCAN+rVV10's value), and agree on the sign."}, "rates": {"about": "log₁₀ of the passages a second of an atom at the upper landing, by Arrhenius's law with an assumed, and not calculated, attempt frequency of 10¹³ per second. It leaves out getting away on the far side, and the atom's leaving by easier ways.", "at_100_C": {"r²SCAN+rVV10": -10.5, "HSE06+rVV10": -9.1, "rev-vdW-DF2": -8.7, "RPBE": -5.2, "spread_in_decades": 5.3}, "at_400_C": {"r²SCAN+rVV10": 0.0, "HSE06+rVV10": 0.7, "rev-vdW-DF2": 0.9, "RPBE": 2.9, "spread_in_decades": 2.9}}, "landing_from_above": {"height_A": 0.98, "nearest_neighbours_A": {"S": [2.26, 2.26], "Sn": [2.56, 2.63, 2.63]}, "guest_hirshfeld_moment_muB": 3.31, "guest_bader_charge_e": 0.78, "sheet_bonds_made": ["S–Sn from 2.97 to 2.44 Å"], "largest_move_of_a_sheet_atom_A": 1.0, "cell_moment_muB": {"r²SCAN+rVV10": 3.0, "HSE06+rVV10": 3.0, "rev-vdW-DF2": 3.0, "RPBE": 3.0}, "highest_filled_and_lowest_empty_level_from_the_upper_vacuum_eV": {"r²SCAN+rVV10": [-6.12, -5.1], "HSE06+rVV10": [-6.34, -4.99]}}, "deepest_minimum": {"height_A": 2.48, "nearest_neighbours_A": {"S": [2.3, 2.3, 2.36], "Sn": [2.81]}, "guest_hirshfeld_moment_muB": 4.33, "guest_bader_charge_e": 1.13, "sheet_bonds_opened": ["S–Sn from 2.44 to 3.66 Å", "S–Sn from 2.51 to 3.36 Å"], "largest_move_of_a_sheet_atom_A": 1.47, "cell_moment_muB": {"r²SCAN+rVV10": 5.0, "HSE06+rVV10": 5.0, "rev-vdW-DF2": 5.0, "RPBE": 5.0}, "highest_filled_and_lowest_empty_level_from_the_upper_vacuum_eV": {"r²SCAN+rVV10": [-5.65, -4.8], "HSE06+rVV10": [-5.91, -4.61]}}, "top_of_the_path": {"height_A": 0.28, "nearest_neighbours_A": {"S": [2.15], "Sn": [2.58, 2.65, 2.71]}, "guest_hirshfeld_moment_muB": 3.71, "guest_bader_charge_e": 0.74, "sheet_bonds_opened": ["S–Sn from 2.74 to 4.62 Å", "S–Sn from 2.54 to 3.07 Å", "S–Sn from 2.54 to 3.39 Å", "S–Sn from 2.54 to 3.27 Å"], "sheet_bonds_made": ["S–Sn from 2.97 to 2.48 Å"], "largest_move_of_a_sheet_atom_A": 2.0, "cell_moment_muB": {"r²SCAN+rVV10": 3.0, "HSE06+rVV10": 3.0, "rev-vdW-DF2": 3.0, "RPBE": 3.0}, "highest_filled_and_lowest_empty_level_from_the_upper_vacuum_eV": {"r²SCAN+rVV10": [-5.95, -5.15], "HSE06+rVV10": [-6.15, -5.0]}, "energy_of_bending_the_sheet_alone_eV": 2.47}, "lower_minimum_with_an_atom_of_the_sheet_out_of_its_place": {"under_the_deepest_that_counts_eV": 0.28, "height_A": 0.21, "from_the_axis_A": 2.06, "nearest_neighbours_A": {"S": [2.43, 2.43, 2.46, 2.47]}, "sheet_bonds_opened": ["S–Sn from 2.63 to 5.80 Å", "S–Sn from 2.74 to 4.19 Å", "S–Sn from 2.55 to 3.12 Å", "S–Sn from 2.63 to 3.26 Å"], "sheet_bonds_made": ["S–Sn from 4.16 to 2.58 Å"]}, "path": {"about": "From above to below, in r²SCAN+rVV10, without the finer mesh. Energies count from the landing from above, and the images' include the smearing's entropy.", "steps": [{"minimum_eV": 0.0, "height_A": 0.98, "nearest_neighbours_A": {"S": [2.26, 2.26], "Sn": [2.56, 2.63, 2.63]}}, {"hop": "climbed", "top_eV": 0.11, "images_height_A": [0.98, 1.0, 1.02, 1.05, 1.08], "images_eV": [0.0, 0.01, 0.06, 0.11, 0.1], "images_cell_moment_muB": [3.0, 3.0, 3.0, 3.0, 3.0]}, {"minimum_eV": 0.1, "height_A": 1.08, "nearest_neighbours_A": {"S": [2.27, 2.27], "Sn": [2.62, 2.62, 2.63]}}, {"hop": "a copy of another by symmetry", "top_eV": 1.7, "images_height_A": [1.08, 1.0, 1.2, 1.58, 1.2, 0.28, -0.49, -0.67, -0.82], "images_eV": [0.1, 0.07, 0.85, 1.14, 1.34, 1.7, 1.38, 1.25, 1.04], "images_cell_moment_muB": [3.0, 3.0, 3.0, 3.0, 3.0, 3.0, 3.0, 3.0, 3.0]}, {"minimum_eV": 1.04, "height_A": -0.82, "nearest_neighbours_A": {"S": [2.24, 2.39, 2.41], "Sn": [2.5, 2.58, 2.65]}}, {"hop": "a copy of another by symmetry", "top_eV": 1.55, "images_height_A": [-0.82, -1.88, -2.25, -2.18, -1.61, -0.83, -0.58, -0.83, -1.9], "images_eV": [1.04, 1.23, 0.03, 0.55, 1.55, 1.38, 0.35, 0.58, 0.88], "images_cell_moment_muB": [3.0, 3.0, 5.0, 5.0, 3.0, 3.0, 5.0, 3.0, 3.0], "its_dips_relaxed": [{"minimum_eV": -0.23, "height_A": -0.41, "nearest_neighbours_A": {"S": [2.36, 2.38, 2.44, 2.58]}}, {"minimum_eV": 0.02, "height_A": -2.25, "nearest_neighbours_A": {"S": [2.33, 2.35, 2.35], "Sn": [2.66]}}]}, {"minimum_eV": 0.88, "height_A": -1.9, "nearest_neighbours_A": {"S": [2.33, 2.37, 2.58], "Sn": [2.84]}}, {"hop": "a copy of another by symmetry", "top_eV": 1.0, "images_height_A": [-1.9, -1.18, -1.84, -1.93, -1.34, -1.46, -1.08], "images_eV": [0.88, 0.58, 0.57, 1.0, 0.76, 0.25, 0.1], "images_cell_moment_muB": [3.0, 3.0, 5.0, 5.0, 5.0, 5.0, 3.0], "its_dips_relaxed": [{"minimum_eV": 0.46, "height_A": -0.89, "nearest_neighbours_A": {"S": [2.39, 2.41], "Sn": [2.79, 2.96]}}]}, {"minimum_eV": 0.1, "height_A": -1.08, "nearest_neighbours_A": {"S": [2.27, 2.27], "Sn": [2.62, 2.62, 2.63]}}, {"hop": "a copy of another by symmetry", "top_eV": 0.11, "images_height_A": [-1.08, -1.05, -1.02, -1.0, -0.98], "images_eV": [0.1, 0.11, 0.06, 0.01, 0.0], "images_cell_moment_muB": [3.0, 3.0, 3.0, 3.0, 3.0]}, {"minimum_eV": 0.0, "height_A": -0.98, "nearest_neighbours_A": {"S": [2.26, 2.26], "Sn": [2.56, 2.63, 2.63]}}], "crosses_this_far_from_the_axis_A": 2.2, "higher_paths_tops_eV": [1.95]}, "structures": {"about": "Cartesian positions in Å, from r²SCAN+rVV10, of the guest and of 24 of the sheet's atoms about its way.", "cell": [[14.62, 0.0, 0.0], [-7.31, 12.662, 0.0], [0.0, 0.0, 17.0]], "empty": ["Sn -0.93 1.43 -0.62", "S -0.83 3.43 1.08", "S -2.94 2.68 -1.66", "Sn 2.73 -4.71 0.12", "Sn 0.93 -1.43 0.62", "S 2.94 -2.68 1.66", "S 0.83 -3.43 -1.08", "Sn 2.96 1.70 -0.58", "S 4.48 0.63 1.28", "S 2.75 -0.53 -1.54", "S 2.71 3.53 1.17", "S 1.10 2.77 -1.89", "Sn 4.54 -1.55 -0.04", "S 4.50 -3.69 -1.45", "S -2.81 -5.91 1.54", "S -4.83 -2.78 1.72", "Sn -4.54 1.55 0.04", "S -2.75 0.53 1.54", "S -4.48 -0.63 -1.28", "Sn -0.91 -4.70 0.26", "S 0.95 -5.84 1.61", "Sn -2.96 -1.70 0.58", "S -1.10 -2.77 1.89", "S -2.71 -3.53 -1.17"], "landing_from_above": ["Mn -0.92 -0.53 0.94", "Sn -0.80 1.76 -0.34", "S -0.87 3.61 1.36", "S -2.81 2.63 -1.51", "Sn 2.76 -4.75 -0.01", "Sn 1.12 -1.57 -0.35", "S 2.69 -2.56 1.36", "S 0.87 -3.75 -1.51", "Sn 2.65 1.53 0.24", "S 4.71 0.41 1.55", "S 2.90 -0.58 -1.69", "S 2.71 3.87 1.55", "S 0.94 2.81 -1.69", "Sn 4.60 -1.55 -0.07", "S 4.56 -3.71 -1.49", "S -2.75 -5.76 1.50", "S -4.66 -2.69 1.46", "Sn -4.53 1.57 0.09", "S -2.81 0.44 1.71", "S -4.59 -0.50 -1.48", "Sn -0.91 -4.71 0.09", "S 0.96 -5.76 1.50", "Sn -2.97 -1.71 -0.04", "S -1.03 -2.66 1.71", "S -2.73 -3.72 -1.48"], "deepest_minimum": ["Mn -2.63 -1.53 2.15", "Sn -0.88 1.52 0.85", "S -0.84 3.94 1.74", "S -2.56 2.41 -0.97", "Sn 2.74 -4.74 0.00", "Sn 0.82 -1.53 -0.12", "S 2.75 -2.54 1.33", "S 0.87 -3.76 -1.45", "Sn 2.92 1.68 -0.52", "S 4.42 0.58 1.22", "S 2.85 -0.48 -1.76", "S 2.79 3.58 1.31", "S 0.84 2.56 -1.41", "Sn 4.53 -1.58 -0.20", "S 4.56 -3.76 -1.54", "S -2.80 -5.82 1.43", "S -4.53 -2.62 1.27", "Sn -4.58 1.57 0.29", "S -3.09 0.73 2.19", "S -4.72 -0.36 -1.52", "Sn -0.91 -4.75 0.09", "S 0.93 -5.80 1.52", "Sn -2.67 -1.53 -0.66", "S -0.78 -2.85 1.78", "S -2.72 -3.86 -1.61"], "top_of_the_path": ["Mn -0.76 -2.10 0.52", "Sn -0.95 1.43 0.74", "S -0.85 3.84 1.67", "S -2.63 2.37 -0.99", "Sn 2.81 -4.81 -0.44", "Sn 1.10 -1.75 -1.34", "S 2.49 -2.51 0.74", "S 1.20 -4.05 -2.21", "Sn 2.93 1.70 -0.61", "S 4.30 0.50 1.07", "S 3.04 -0.43 -2.16", "S 2.82 3.56 1.27", "S 0.82 2.49 -1.42", "Sn 4.59 -1.63 -0.40", "S 4.77 -3.79 -1.75", "S -2.66 -5.83 1.48", "S -4.98 -2.78 1.91", "Sn -4.66 1.63 0.42", "S -3.20 0.84 2.34", "S -4.42 -0.55 -0.85", "Sn -0.88 -4.75 -0.05", "S 1.08 -5.74 1.26", "Sn -3.10 -1.37 1.30", "S -1.23 -2.60 2.55", "S -2.73 -3.46 -1.20"]}, "run_times": ["relaxation with r²SCAN+rVV10 in our DFT code (3 atoms): 7 s on 8 vCPUs (AMD EPYC).", "starting structures, relaxed by the learned potential PET-MAD-S 1.6 (46 atoms): 40 s on 4 vCPUs (AMD EPYC).", "r²SCAN+rVV10 relaxations in our DFT code, with searches for lower electronic states, 40 runs (46 to 47 atoms): 23 to 934 s each on 16 vCPUs (AMD EPYC, AMD EPYC 9755, Intel Xeon).", "a search for resting places and paths, by the learned potential PET-MAD-S 1.6 (47 atoms): 857 s on 8 vCPUs (Intel Xeon).", "r²SCAN+rVV10 climbing elastic band in our DFT code, with a search for lower electronic states at its top, 16 runs (47 atoms): 378 to 1,114 s each on 16 vCPUs (AMD EPYC).", "single points in our DFT code, with searches for lower electronic states, by r²SCAN+rVV10, rev-vdW-DF2, RPBE, 5 runs (1 to 47 atoms): 38 to 310 s each on 16 vCPUs (AMD EPYC, Intel Xeon 6975P-C).", "HSE06+rVV10 single point in our DFT code, started from r²SCAN+rVV10's, with searches for lower electronic states, 2 runs (47 atoms): 232 to 865 s each on 16 vCPUs (AMD EPYC, Intel Xeon).", "HSE06+rVV10 single point in our DFT code, started from r²SCAN+rVV10's, with searches for lower electronic states (47 atoms): 21 s on one H100.", "single points in our DFT code, with searches for lower electronic states, by r²SCAN+rVV10 (46 atoms): 31 s on 16 vCPUs (AMD EPYC).", "HSE06+rVV10 single point in our DFT code, started from r²SCAN+rVV10's, with searches for lower electronic states, 2 runs (1 to 46 atoms): 14 to 20 s each on one H200.", "r²SCAN+rVV10 relaxation of the solid metal in our DFT code (2 atoms): 13 s on 8 vCPUs (AMD EPYC)."]}